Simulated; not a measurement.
{"formula": "Mg3Cr2O8", "space_group": "C222_1", "property": "magnetic ground state among collinear orders", "method": {"name": "r²SCAN+U (U = 1 eV on Cr)", "program": "dft", "known_error": "On oxides and halides with a U in our tests, it told rightly whether a magnet has a net moment or is an antiferromagnet in 158 of 184, missed measured ordered moments by 0.3 μB on average, and gave an order to 10 of 11 that really have none. Its competing phases and elements may have used any of our builds. Put on one zero, their energies agreed within 0.13 meV per atom in nine of ten, but about one magnetic run in fifty ended in another state."}, "notes": ["The moments are spins alone, and a site's is that within a sphere whose radius is about 0.4 of its atom's shortest bond.", "A label such as O1 counts that element's sites, in the structure's order.", "The crystal's structure is within 0.1 Å of space group Cmce.", "With a U, an order of the d orbitals can distort a crystal far more than it really does."], "caution": "Some of these results are doubtful; see the notes after them.", "values": {"magnetic_order": "ferromagnetic", "kind_of_order_is_decided_in_this_method": true, "net_moment_μB_per_formula_unit": 2.0, "magnetisation_T": 0.16, "site_moments_μB": {"Cr": 0.85, "O1": -0.04, "O2": -0.03}, "list_of_orders": [{"order": "parallel spins", "energy_meV_per_magnetic_atom": 0}, {"order": "spins opposed in none of the Cr–Cr pairs at 3.39 Å, none at 3.69 Å, none at 3.71 Å and all at 4.65 Å", "energy_meV_per_magnetic_atom": 4.7}, {"order": "spins opposed in none of the Cr–Cr pairs at 3.39 Å, all at 3.69 Å, none at 3.71 Å and half at 4.65 Å", "energy_meV_per_magnetic_atom": 8.2}, {"order": "spins opposed in none of the Cr–Cr pairs at 3.39 Å, none at 3.69 Å, all at 3.71 Å and half at 4.65 Å", "energy_meV_per_magnetic_atom": 11.6}, {"order": "spins opposed in all of the Cr–Cr pairs at 3.39 Å, none at 3.69 Å, none at 3.71 Å and none at 4.65 Å", "energy_meV_per_magnetic_atom": 22}]}, "structure": {"cell": {"a": 6.042, "b": 11.382, "c": 8.222}, "sites": [["Mg", "4a", 0.2454, 0, 0], ["Mg", "4b", 0, 0.1376, 0.25], ["Mg", "4b", 0, 0.6334, 0.25], ["Cr", "8c", 0.2492, 0.3788, 0.1202], ["O", "8c", 0.0205, 0.3841, 0.0045], ["O", "8c", 0.0221, 0.1185, 0.5016], ["O", "8c", 0.2448, 0.2484, 0.7276], ["O", "8c", 0.2494, 0.0027, 0.2479]], "relaxed_in": "r²SCAN+U (U = 1 eV on Cr)", "starting_structure": "a guess, made by putting other elements into another crystal's structure, and relaxing or resizing it with learned potentials"}, "ground_state": {"method": "r²SCAN+U", "program": "dft", "energy_above_hull_meV_per_atom": 85}, "notes_on_the_results": {"notes": ["By their coarse meshes of k-points, the list's energies can be several meV off.", "The crystal's relaxation began in space group Cmce with 26 atoms in the primitive cell, and didn't keep that symmetry.", "This is the lowest state found from 18 collinear starts. The list's distances and energies, per Cr, are from rougher runs with fewer k-points, on the structure relaxed from parallel spins. With the two compared states relaxed and with the full k-points, the best other state lies 4.7 meV per Cr higher. The list leaves out further states, from +16.1 up.", "The electrons with a U may settle in several states, and this is the lowest that a search found in this cell. The orbitals with a U have less symmetry than the starting structure, and the atoms were free to follow. A run that starts from free atoms' orbitals, with high parallel spins, ends instead in a metal. That lies 4 meV per atom above the lowest state that a search of the orbitals finds, with both on a starting guess that a learned potential had relaxed and DFT hadn't.", "In our tests on oxides of tetravalent or pentavalent Cr, so narrow a gap in r²SCAN with a U was typically a quarter of HSE06's. So it may be several times too narrow, though the only one that we could set against measurement was too wide."]}}